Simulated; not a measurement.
{"formula": "LiBa4U3O12", "space_group": "Im-3m", "property": "altermagnetism and spin splitting", "method": {"name": "r²SCAN+U (U = 1 eV on uranium)", "program": "dft", "known_error": "Its classing of a given order agreed with a second analysis for all 137 antiferromagnets in our tests, so it is as sure as the calculated order and structure."}, "notes": ["In the calculated order, spins are opposed in all of the U–U pairs at 4.36 Å and in none at 6.17 Å. The real crystal's pattern can be another.", "The values leave out spin–orbit coupling.", "The remaining notes are on the crystal's structure and ground state.", "The moments on uranium are the spins alone, without the orbital moment, which opposes the spin and is usually as large or larger. The real moments on uranium, and their order, may be quite different, or they may vanish.", "In our tests on UO₂, CeO₂ and CeF₃, the gap in r²SCAN+U was about 1 to 3 eV too narrow (against the measured gaps in Chen and Kaltsoyannis, J. Phys. Chem. C 126, 11426, 2022; Lukens et al., Chemical Science, 2023; and Itoh et al., Journal of Luminescence, 2009).", "With spin–orbit coupling a gap in r²SCAN+U is usually too narrow, so it needn't be nearer the real one than the gap without.", "r²SCAN+U can choose the wrong magnetic order, or give one to a crystal that really has none."], "caution": "The crystal's structure or ground state is in some doubt; see the notes after the results.", "values": {"is_altermagnet": false, "largest_spin_moment_within_a_sphere_μB": 0.85}, "structure": {"cell": {"a": 8.721}, "sites": [["Li", "2a", 0, 0, 0], ["Ba", "8c", 0.25, 0.25, 0.25], ["U", "6b", 0, 0.5, 0.5], ["O", "12d", 0.25, 0, 0.5], ["O", "12e", 0.2665, 0, 0]], "relaxed_in": "r²SCAN+U (U = 1 eV on uranium)", "starting_structure": "a calculated one from the Alexandria database"}, "ground_state": {"method": "r²SCAN+U", "program": "dft", "energy_above_hull_meV_per_atom": 8, "magnetic_order": "antiferromagnetic"}, "notes_on_the_results": {"notes": ["It isn't an altermagnet, since a translation takes one spin's atoms to the other's, which makes the two spins' bands the same at every k-point. None of the orders that were searched is one.", "The remaining notes are on the crystal's structure and ground state.", "The crystal lies 8 meV per atom above another structure of this formula, one built by analogy with a form of LiBa₄Ta₃O₁₂, in space group P6_3mc.", "One compound that might be among its lowest competing phases, Ba₁₇U₁₁O₄₂ (from the Materials Project, space group P-1, with 70 atoms in its primitive cell), went uncalculated, so the energy above the hull may be too low.", "The ground state's band edges weren't searched for again with spin–orbit coupling, so its gap with that may be too wide."]}}